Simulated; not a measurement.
{"formula": "Na3Mg2TaO6", "space_group": "C2/m", "property": "effective masses", "method": {"name": "r²SCAN without spin–orbit coupling or phonons, as the bare bands' conductivity masses, averaged over each edge's carriers at 300 K", "program": "The DFT code and BoltzTraP2 26.3.1", "known_error": "In our tests against HSE06 with spin–orbit coupling, r²SCAN's mean masses were 8% off for the electrons of 12 semiconductors and 13% off for the holes of nine, which were mostly too light."}, "notes": ["A carrier's mass is the harmonic mean over directions.", "The distance to the next band is the least at one k-point, among the states within 0.1 eV of the edge.", "Spin–orbit coupling on its heavy atoms can change the masses markedly.", "Coordinates of k are in the reciprocal axes of the conventional cell.", "The remaining notes are on the crystal's structure and ground state.", "In a wide-gap oxide of Ti, V, Nb, Ta, Mo or W, the gap in r²SCAN is typically 0 to 15% below the measured edge of absorption, by our tests."], "values": {"electron_mass_mₑ": 2.0, "electron_masses_by_direction_mₑ": {"along b": 1.5, "at 3° from the normal to the bc plane": 1.8, "at 3° from c": 3.5}, "electron_density_of_states_mass_mₑ": 3.1, "effective_density_of_conduction_states_at_300_K_per_cm3": 1.4e+20, "conduction_bottom_at": "zone-boundary point k = (0, 1, 0)", "distance_to_the_next_conduction_band_eV": 0.18, "hole_mass_mₑ": 2.6, "hole_masses_by_direction_mₑ": {"along a": 1.8, "along b": 2.0, "normal to the ab plane": 9.1}, "hole_density_of_states_mass_mₑ": 4.9, "effective_density_of_valence_states_at_300_K_per_cm3": 2.8e+20, "valence_top_at": "Γ", "distance_to_the_next_valence_band_eV": 0.0}, "structure": {"cell": {"a": 5.314, "b": 9.2, "c": 5.648, "beta": 108.27}, "sites": [["Na", "2a", 0, 0, 0], ["Na", "4g", 0, 0.3275, 0], ["Mg", "4h", 0, 0.1663, 0.5], ["Ta", "2d", 0, 0.5, 0.5], ["O", "4i", 0.2513, 0, 0.7032], ["O", "8j", 0.2263, 0.3415, 0.7037]], "relaxed_in": "r²SCAN", "starting_structure": "a calculated one from the Alexandria database"}, "ground_state": {"method": "r²SCAN", "program": "dft", "energy_above_hull_meV_per_atom": 7, "magnetic_order": "none"}, "run_times": {"this_property": ["r²SCAN single point with band energies, 5 runs (12 atoms, 84 k-points): from 4 s (bands at 129 k-points) to 9 s (bands at 258 k-points) on 16 vCPUs (AMD EPYC), summing to 32 s.", "BoltzTraP2, band interpolation and Boltzmann transport (12 atoms, 7 bands, 654 irreducible k-points): 26 s on 4 vCPUs (Intel Xeon).", "Together these used 10 vCPU-minutes."]}}